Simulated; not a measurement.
{"formula": "Co2RuZnC", "space_group": "P4/mmm", "property": "magnetic moments under pressure", "method": {"name": "r²SCAN, from cells of slightly less and more volume with the shape and atoms relaxed, at 0 K", "program": "dft", "known_error": "In our tests of r²SCAN on three strongly magnetic metals, the net moment's fall with pressure was within 12% of the measured one in two of them, but three times too small in YFe₂, and in 29 crystals whose d ln m/d ln V was 1 or more, another meta-GGA found no magnetic order in half, and typically differed by a factor of two in the rest."}, "notes": ["The remaining notes are on the crystal's structure and ground state.", "r²SCAN puts the magnetic metals Cr, Fe and Co too low in energy beside many of their compounds, so one that has been made can seem unstable, most of all where that element is among its competing phases.", "r²SCAN can give a metal moments that are too large, or that the real one lacks, and can choose the wrong order."], "structure": {"cell": {"a": 3.764, "c": 3.969}, "sites": [["Co", "2e", 0, 0.5, 0.5], ["Ru", "1a", 0, 0, 0], ["Zn", "1c", 0.5, 0.5, 0], ["C", "1b", 0, 0, 0.5]], "relaxed_in": "r²SCAN", "starting_structure": "a calculated one from the Alexandria database"}, "values": {"log_moment_slope_with_log_volume": 1.81, "hydrostatic_bulk_modulus_GPa": 213}, "ground_state": {"method": "r²SCAN", "program": "dft", "energy_above_hull_meV_per_atom": 148, "magnetic_order": "antiferromagnetic"}, "notes_on_the_results": {"notes": ["With 2% less and more volume (steps of 0.02 in ln V), and the shape and atoms relaxed, in the same magnetic order, the pressure changes by +4.47 and −4.07 GPa, which is a bulk modulus of 213 GPa. Each 1% of volume changes a by 0.36% and c by 0.27%.", "The integral of the spin density's size, which is 0.60 μB per atom, changes by −3.69% when squeezed and by +3.54% when stretched, so d ln m/d ln V is 1.81."]}, "run_times": {"this_property": ["r²SCAN relaxation in a fixed cell, 5 runs (10 atoms, 784 k-points, spin-polarised, 1 step): 19 to 31 s each on 16 vCPUs (Intel Xeon), summing to 2.0 min."]}}